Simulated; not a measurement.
{"material": "Mo(110) on ZrSiO₄(101) (zircon structure)", "family": "metal films on oxides and halides", "design": {"metal": "Mo(110)", "substrate": "ZrSiO4(101)"}, "interface": "Mo(110) on ZrSiO₄(101) (zircon structure)", "metal_structure": "bcc", "model": "A clean film on a clean face, at 0 K. It is strained to a common cell with at least six of its atoms to a layer, and never to a smaller one or a multiple of that, even where the two lattices match, so it usually meets the face at many different sites. The work of adhesion is the work to part them, or twice the metal's surface energy if that is less. The contact angle follows from it by the Young–Dupré equation.", "method": "r²SCAN+rVV10 with PAW at 450 eV, in the DFT code. The learned potential PET-MAD searched for the face's reconstruction and the film's placing, and DFT relaxed the lowest that it found, with the ceramic's lower half held and the film's outer layers rigid. There is no dipole correction. Each material's crystal and surface energy, and an insulator's band edges, were calculated once beforehand, and aren't among this design's timed runs.", "check_against_measurements": {"summary": "The work of adhesion was compared with published wetting, mostly read at second hand (Harding 1970, Ogino 1973, Li 1992, Gladkikh 2015, and others). Nearly all is of liquid drops, whose works were divided by 0.78, the median ratio of the liquids' measured tensions to the calculated surface energies. On 46 pairs, changes were 0.73 J/m² off, against 0.84 for predicting none, but changes of substrate alone were no better than predicting none, and Fe, Co and Ni on silica came out about 1 J/m² too low. So the least change is supported only for a change of metal. A single contact angle, fitted to all pairs, does better, at 0.60. Pairs that reacted in the laboratory were left out, though some are allowed here, such as Ti on MgO. The angle was not scored, and the height and the barrier are unchecked. Three pairs that were found later, on Y₂O₃ and BaTiO₃, were missed by 0.4 to 0.6 J/m², and leave those figures nearly as they are. Only 16 of the listed crystals were compared, so the rest are unchecked, as are films of Sb, Bi and compounds.", "properties": {"work of adhesion": {"bar": "missed, with an error in a change of 0.73 J/m² where at most 0.45 was allowed, and 73% of signs right where 80% were needed", "least_change_taken_as_resolved": "0.8 J/m²"}}, "failed": {"a work of adhesion's change between two substrates": "an error in a change of 0.68 J/m², against a bar of 0.45 and 0.60 for predicting no change"}}, "known_limit": "The work to part is the strained film's, while the metal's surface energy is the unstrained one. The contact angle, the cap on the work of adhesion and any interface energy therefore mix the two, and may be biased where the strain changes the film's area by over 5%, as it does in this cell. The size of that bias wasn't calculated.", "work_of_adhesion_J_per_m2": 1.74, "work_to_part_J_per_m2": 1.74, "work_to_part_before_sides_relax_J_per_m2": 2.51, "work_to_part_by_PET_MAD_J_per_m2": 1.31, "given_back_as_sides_relax_J_per_m2": {"film": 0.31, "ceramic": 0.46}, "contact_angle_degrees": 119, "metal_surface_energy_J_per_m2": 3.37, "ceramic_surface_energy_mean_of_both_faces_J_per_m2": 1.92, "first_layer_above_highest_ceramic_atom_angstrom": 2.15, "first_layer_to_nearest_ceramic_atom": {"Mo–Zr": {"least_angstrom": 2.68, "mean_angstrom": 3.0, "film_atoms": 12, "film_atoms_near_the_least": 7, "near_means_within_angstrom": 0.35}, "Mo–O": {"least_angstrom": 2.18, "mean_angstrom": 2.44, "film_atoms": 12, "film_atoms_near_the_least": 10, "near_means_within_angstrom": 0.35}, "Mo–Si": {"least_angstrom": 3.17, "mean_angstrom": 3.58, "film_atoms": 12, "film_atoms_near_the_least": 6, "near_means_within_angstrom": 0.35}}, "in_the_top_angstrom_of_a_cell_of_the_bare_face": "4 O, 1 Zr and 1 Si", "area_angstrom2": 88.3, "film_principal_strains": [0.051, 0.0025], "angle_as_laid_between_film_shortest_in_plane_bond_and_face_shortest_repeat_degrees": 0.0, "k_mesh": [5, 2, 1], "electron_barrier_with_HSE06_edges_eV": 2.23, "ceramic_HSE06_gap_on_its_mesh_eV": 6.51, "barrier_range_over_the_middle_atoms_eV": 0.99, "barrier_definition": "The bulk's HSE06 conduction edge, lined up on the electrostatic potential at the slab's middle atoms, less the slab's r²SCAN+rVV10 Fermi level. The range is the span of those atoms' line-ups. That span is between single sites of a thin, relaxed slab, and isn't the mean's error. In 173 test designs the innermost atoms alone moved the mean by at most about 0.25 eV.", "bulk_HSE06_and_r2SCAN_edges_seconds_on_16_CPUs": 24, "structure_relaxed_by_PET_MAD": {"cell_angstrom": [[5.548, 0.0, 0.0], [0.709, 15.924, 0.0], [0.0, 0.0, 27.066]], "elements": ["Zr", "Zr", "Zr", "O", "O", "O", "O", "O", "O", "O", "O", "O", "O", "O", "O", "Si", "Si", "Si", "Si", "Si", "Si", "O", "O", "O", "O", "O", "O", "O", "O", "O", "O", "O", "O", "Zr", "Zr", "Zr", "Zr", "Zr", "Zr", "O", "O", "O", "O", "O", "O", "O", "O", "O", "O", "O", "O", "Si", "Si", "Si", "Si", "Si", "Si", "O", "O", "O", "O", "O", "O", "O", "O", "O", "O", "O", "O", "Zr", "Zr", "Zr", "Mo", "Mo", "Mo", "Mo", "Mo", "Mo", "Mo", "Mo", "Mo", "Mo", "Mo", "Mo", "Mo", "Mo", "Mo", "Mo", "Mo", "Mo", "Mo", "Mo", "Mo", "Mo", "Mo", "Mo", "Mo", "Mo", "Mo", "Mo", "Mo", "Mo", "Mo", "Mo", "Mo", "Mo", "Mo", "Mo", "Mo", "Mo", "Mo", "Mo", "Mo", "Mo", "Mo", "Mo", "Mo", "Mo", "Mo", "Mo"], "positions_angstrom": [[0.808, 1.458, 5.588], [4.743, 6.766, 5.588], [3.13, 12.074, 5.588], [1.8, 3.21, 5.5], [5.735, 8.518, 5.5], [4.122, 13.826, 5.5], [3.356, 5.307, 5.5], [1.743, 10.615, 5.5], [5.678, 15.923, 5.5], [4.733, 2.661, 5.89], [3.12, 7.969, 5.89], [1.507, 13.277, 5.89], [2.374, 0.297, 6.271], [0.762, 5.605, 6.271], [4.696, 10.913, 6.271], [2.102, 4.612, 6.243], [0.489, 9.92, 6.243], [4.424, 15.228, 6.243], [4.793, 2.616, 7.475], [3.18, 7.924, 7.475], [1.567, 13.232, 7.475], [0.576, 1.629, 7.636], [4.51, 6.937, 7.636], [2.898, 12.245, 7.636], [2.226, 4.519, 7.909], [0.613, 9.827, 7.909], [4.548, 15.135, 7.909], [3.516, 2.037, 8.271], [1.903, 7.345, 8.271], [5.838, 12.653, 8.271], [4.976, 4.005, 8.271], [3.363, 9.313, 8.271], [1.75, 14.621, 8.271], [2.096, 0.502, 8.592], [0.483, 5.81, 8.592], [4.418, 11.118, 8.592], [3.213, 3.8, 9.642], [1.581, 9.102, 9.587], [5.525, 14.42, 9.64], [0.352, 0.286, 10.004], [4.257, 5.623, 10.008], [2.672, 10.843, 10.059], [1.843, 2.248, 10.084], [5.74, 7.602, 10.061], [4.13, 12.818, 10.119], [1.411, 5.114, 10.424], [5.473, 10.345, 10.467], [3.76, 15.695, 10.354], [4.79, 2.673, 10.628], [3.079, 7.982, 10.644], [1.512, 13.273, 10.613], [0.529, 1.666, 10.828], [4.425, 7.021, 10.816], [2.782, 12.26, 10.847], [1.634, 4.973, 12.046], [5.422, 10.375, 12.12], [3.962, 15.623, 11.979], [2.976, 4.048, 11.913], [1.152, 9.453, 12.569], [5.35, 14.778, 11.889], [0.552, 1.542, 12.444], [4.541, 6.944, 12.414], [2.666, 12.099, 12.455], [0.516, 4.232, 12.994], [4.128, 9.695, 12.826], [2.859, 14.801, 12.823], [3.366, 1.11, 12.771], [1.883, 6.321, 12.939], [5.445, 11.865, 12.784], [4.452, 2.85, 12.713], [2.76, 8.195, 12.737], [1.181, 13.535, 12.729], [5.435, 6.779, 14.88], [8.377, 6.636, 15.07], [6.723, 9.41, 15.011], [3.946, 9.487, 15.035], [7.825, 12.009, 15.022], [5.001, 12.054, 14.934], [5.885, 14.675, 15.197], [8.667, 14.675, 14.966], [6.899, 17.291, 14.947], [4.167, 17.229, 15.003], [8.013, 19.933, 15.03], [5.206, 20.033, 15.18], [6.46, 5.39, 17.09], [3.678, 5.391, 17.176], [7.516, 8.046, 17.085], [4.746, 8.026, 17.07], [8.597, 10.714, 17.134], [5.82, 10.706, 17.094], [6.836, 13.327, 17.135], [4.028, 13.34, 17.152], [7.842, 16.013, 17.113], [5.039, 15.999, 17.166], [8.852, 18.635, 17.108], [6.086, 18.608, 17.115], [5.591, 6.706, 19.343], [8.364, 6.706, 19.343], [6.634, 9.36, 19.343], [3.86, 9.36, 19.343], [7.676, 12.014, 19.343], [4.902, 12.014, 19.343], [5.945, 14.668, 19.343], [8.719, 14.668, 19.343], [6.988, 17.322, 19.343], [4.214, 17.322, 19.343], [8.031, 19.976, 19.343], [5.257, 19.976, 19.343], [6.456, 5.379, 21.566], [3.682, 5.379, 21.566], [7.499, 8.033, 21.566], [4.725, 8.033, 21.566], [8.542, 10.687, 21.566], [5.768, 10.687, 21.566], [6.811, 13.341, 21.566], [4.037, 13.341, 21.566], [7.854, 15.995, 21.566], [5.08, 15.995, 21.566], [8.896, 18.649, 21.566], [6.122, 18.649, 21.566]]}, "structure_relaxed_by_DFT": {"cell_angstrom": [[5.548, 0.0, 0.0], [0.709, 15.924, 0.0], [0.0, 0.0, 27.066]], "elements": ["Zr", "Zr", "Zr", "O", "O", "O", "O", "O", "O", "O", "O", "O", "O", "O", "O", "Si", "Si", "Si", "Si", "Si", "Si", "O", "O", "O", "O", "O", "O", "O", "O", "O", "O", "O", "O", "Zr", "Zr", "Zr", "Zr", "Zr", "Zr", "O", "O", "O", "O", "O", "O", "O", "O", "O", "O", "O", "O", "Si", "Si", "Si", "Si", "Si", "Si", "O", "O", "O", "O", "O", "O", "O", "O", "O", "O", "O", "O", "Zr", "Zr", "Zr", "Mo", "Mo", "Mo", "Mo", "Mo", "Mo", "Mo", "Mo", "Mo", "Mo", "Mo", "Mo", "Mo", "Mo", "Mo", "Mo", "Mo", "Mo", "Mo", "Mo", "Mo", "Mo", "Mo", "Mo", "Mo", "Mo", "Mo", "Mo", "Mo", "Mo", "Mo", "Mo", "Mo", "Mo", "Mo", "Mo", "Mo", "Mo", "Mo", "Mo", "Mo", "Mo", "Mo", "Mo", "Mo", "Mo", "Mo", "Mo"], "positions_angstrom": [[0.808, 1.458, 5.588], [4.743, 6.766, 5.588], [3.13, 12.074, 5.588], [1.8, 3.21, 5.5], [5.735, 8.518, 5.5], [4.122, 13.826, 5.5], [3.356, 5.307, 5.5], [1.743, 10.615, 5.5], [5.678, 15.923, 5.5], [4.733, 2.661, 5.89], [3.12, 7.969, 5.89], [1.507, 13.277, 5.89], [2.374, 0.297, 6.271], [0.762, 5.605, 6.271], [4.696, 10.913, 6.271], [2.102, 4.612, 6.243], [0.489, 9.92, 6.243], [4.424, 15.228, 6.243], [4.793, 2.616, 7.475], [3.18, 7.924, 7.475], [1.567, 13.232, 7.475], [0.576, 1.629, 7.636], [4.51, 6.937, 7.636], [2.898, 12.245, 7.636], [2.226, 4.519, 7.909], [0.613, 9.827, 7.909], [4.548, 15.135, 7.909], [3.516, 2.037, 8.271], [1.903, 7.345, 8.271], [5.838, 12.653, 8.271], [4.976, 4.005, 8.271], [3.363, 9.313, 8.271], [1.75, 14.621, 8.271], [2.096, 0.502, 8.592], [0.483, 5.81, 8.592], [4.418, 11.118, 8.592], [3.256, 3.786, 9.646], [1.594, 9.109, 9.598], [5.524, 14.427, 9.662], [0.376, 0.293, 9.999], [4.32, 5.655, 9.99], [2.673, 10.85, 10.068], [1.862, 2.246, 10.12], [5.774, 7.62, 10.1], [4.108, 12.821, 10.122], [1.496, 5.121, 10.315], [5.476, 10.359, 10.42], [3.767, 15.724, 10.31], [4.821, 2.662, 10.623], [3.107, 7.987, 10.633], [1.496, 13.28, 10.599], [0.54, 1.658, 10.864], [4.447, 7.039, 10.837], [2.756, 12.273, 10.874], [1.761, 4.994, 11.924], [5.37, 10.416, 12.076], [3.95, 15.683, 11.946], [3.141, 4.152, 11.802], [1.077, 9.498, 12.572], [5.329, 14.824, 11.834], [0.523, 1.488, 12.493], [4.578, 6.947, 12.447], [2.583, 12.092, 12.484], [0.71, 4.134, 12.772], [4.064, 9.714, 12.719], [2.835, 14.826, 12.73], [3.352, 1.189, 12.707], [1.886, 6.358, 12.772], [5.36, 11.911, 12.706], [4.524, 2.956, 12.752], [2.684, 8.24, 12.741], [1.124, 13.583, 12.742], [4.988, 6.632, 14.606], [8.096, 6.647, 14.981], [6.586, 9.423, 14.948], [3.859, 9.509, 14.968], [7.709, 12.026, 14.925], [4.884, 12.076, 14.865], [5.756, 14.713, 15.103], [8.553, 14.699, 14.898], [6.794, 17.29, 14.832], [3.945, 17.236, 14.902], [7.657, 19.923, 14.911], [4.89, 20.024, 15.15], [6.211, 5.381, 17.03], [3.449, 5.402, 17.112], [7.295, 8.059, 17.029], [4.536, 8.016, 16.99], [8.425, 10.736, 17.054], [5.656, 10.738, 17.032], [6.657, 13.367, 17.068], [3.864, 13.352, 17.083], [7.682, 16.019, 17.066], [4.886, 16.026, 17.075], [8.625, 18.63, 17.041], [5.896, 18.614, 17.071], [5.406, 6.72, 19.229], [8.18, 6.72, 19.229], [6.449, 9.374, 19.229], [3.675, 9.374, 19.229], [7.491, 12.028, 19.229], [4.718, 12.028, 19.229], [5.76, 14.682, 19.229], [8.534, 14.682, 19.229], [6.803, 17.336, 19.229], [4.029, 17.336, 19.229], [7.846, 19.99, 19.229], [5.072, 19.99, 19.229], [6.271, 5.393, 21.452], [3.498, 5.393, 21.452], [7.314, 8.047, 21.452], [4.54, 8.047, 21.452], [8.357, 10.701, 21.452], [5.583, 10.701, 21.452], [6.626, 13.355, 21.452], [3.852, 13.355, 21.452], [7.669, 16.009, 21.452], [4.895, 16.009, 21.452], [8.711, 18.663, 21.452], [5.938, 18.663, 21.452]]}, "run_times": ["search of a film's placings with PET-MAD (120 atoms): 100 s on 16 vCPUs (AMD EPYC).", "r²SCAN+rVV10 relaxation of a slab, 5 runs (48 to 120 atoms): 54 to 702 s each on 16 vCPUs (AMD EPYC, Intel Xeon).", "r²SCAN+rVV10 levels of a slab (120 atoms): 82 s on 16 vCPUs (Intel Xeon)."]}